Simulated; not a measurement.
{"formula": "C12H17IO3", "space_group": "P2_1", "property": "band gap", "method": {"name": "HSE06, without phonons or spin–orbit coupling, but for the values that name the coupling", "program": "dft", "known_error": "In our tests on crystals of molecules or rare-gas atoms, HSE06's gap was 2 to 4.6 eV narrower than our G₀W₀'s and 3.8 narrower than one measured band gap, though 0.3 above one edge of absorption."}, "notes": ["The change that spin–orbit coupling makes to the gap is from HSE06 made self-consistent with it.", "Coordinates of k are in the reciprocal axes of the conventional cell."], "values": {"band_gap_eV": 4.59, "gap_type": "indirect, but nearly direct", "valence_top_at": "zone-boundary point k = (0.5, 0, 0)", "conduction_bottom_at": "zone-boundary point k = (0.5, 0, −0.5)", "least_direct_gap_eV": 4.62, "least_direct_gap_at": "zone-boundary point k = (0.5, 0, 0)", "band_gap_with_spin_orbit_eV": 4.51, "least_direct_gap_with_spin_orbit_eV": 4.54}, "structure": {"cell": {"a": 6.546, "b": 9.115, "c": 11.131, "beta": 106.97}, "sites": [["C", "2a", -0.0073, 0.0022, 0.2499], ["C", "2a", 0.0575, 0.3491, 0.803], ["C", "2a", 0.1778, 0.9893, 0.6896], ["C", "2a", 0.1779, 0.9051, 0.4727], ["C", "2a", 0.197, 0.5761, 0.7234], ["C", "2a", 0.1935, 1, 0.3616], ["C", "2a", 0.2772, 0.9802, 0.8121], ["C", "2a", 0.294, 0.1476, 0.5373], ["C", "2a", 0.2926, 0.9944, 0.5907], ["C", "2a", 0.3693, 0.521, 0.2274], ["C", "2a", 0.4696, 0.4497, 0.3539], ["C", "2a", 0.486, 0.4773, 0.1327], ["H", "2a", 0.0043, 0.9908, 0.6556], ["H", "2a", 0.0114, 0.8885, 0.4696], ["H", "2a", 0.1072, 0.2813, 0.7355], ["H", "2a", 0.0799, 0.7977, 0.1774], ["H", "2a", 0.1629, 0.6897, 0.6939], ["H", "2a", 0.1899, 0.3514, 0.8893], ["H", "2a", 0.1818, 0.9721, 0.877], ["H", "2a", 0.2016, 0.4883, 0.1943], ["H", "2a", 0.2405, 0.5158, 0.6496], ["H", "2a", 0.25, 0.7974, 0.4707], ["H", "2a", 0.3351, 0.5742, 0.8069], ["H", "2a", 0.3308, 0.9677, 0.3308], ["H", "2a", 0.3522, 0.4081, 0.4939], ["H", "2a", 0.3748, 0.6401, 0.2396], ["H", "2a", 0.4382, 0.3661, 0.097], ["H", "2a", 0.4385, 0.5491, 0.0503], ["H", "2a", 0.4665, 0.33, 0.3424], ["O", "2a", 0.2364, 0.1474, 0.4123], ["O", "2a", 0.3444, 0.2615, 0.5954], ["O", "2a", 0.3532, 0.4911, 0.4383], ["I", "2a", 0.0742, 0.1368, 0.1022]], "relaxed_in": "r²SCAN+rVV10", "starting_structure": "a measured one from the Crystallography Open Database"}, "ground_state": {"method": "r²SCAN+rVV10", "program": "dft", "energy_above_hull_meV_per_atom": 152, "band_gap_eV": 3.68, "band_gap_with_spin_orbit_eV": 3.63, "magnetic_order": "none"}, "notes_on_the_results": {"notes": ["At their nearest, the two edges' k-points lie 0.30 Å⁻¹ apart."]}, "run_times": {"this_property": ["HSE06 single point with band energies, 2 runs (66 atoms): 37 s (12 k-points, bands at 6 k-points) and 41 s (6 k-points, bands at 3 k-points) on 16 vCPUs (Intel Xeon).", "HSE06+SOC single point with band energies (66 atoms, 6 k-points, bands at 3 k-points): 1.8 min on 32 vCPUs (AMD EPYC).", "Together these used 78 vCPU-minutes."]}}